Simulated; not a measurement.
{"formula": "ZrRh3B", "space_group": "Pm-3m", "property": "surface energy and work function", "of": {"face": "(1 1 1)", "terminations": ["ZrRh3, with B at 1.19 Å beneath it as cut", "B, with ZrRh3 at 1.19 Å beneath it as cut"]}, "method": {"name": "r²SCAN on a slab", "program": "dft", "known_error": "In our r²SCAN tests, work functions were 0.2 eV too low on average and up to 0.7 (37 faces of 16 crystals), and five elements' mean surface energies within 21% of measurement; compounds' are untested."}, "notes": ["The surface stress is rough: in our test on one face of a metal, it went from 0.8 to 1.9 N/m with the mesh and the thickness.", "The cut breaks 20.5 Rh–Rh (2.91 Å), 20.5 Zr–Rh (2.91 Å) and 10.3 Rh–B (2.06 Å) bonds per nm², for the two new faces together.", "The slab's two sides differ, so its energy and stress are their means, and any pair of numbers is in the order of the terminations.", "The slab is bare and stoichiometric. A learned potential (PET-OMat) chose its cut and starting positions, from which r²SCAN relaxed it, with its middle held. A reconstruction may have been missed, and no other thickness was tried."], "values": {"mean_surface_energy_J_per_m2": 2.28, "work_function_eV": [5.08, 4.79], "mean_tensile_surface_stress_averaged_over_directions_N_per_m": 2.5, "outer_atoms_move_out_from_slab_middle_A": [{"Rh": -0.11, "Zr": -0.15}, {"B": -0.02}]}, "structure": {"cell": {"a": 4.11}, "sites": [["Zr", "1a", 0, 0, 0], ["Rh", "3c", 0, 0.5, 0.5], ["B", "1b", 0.5, 0.5, 0.5]], "relaxed_in": "r²SCAN", "starting_structure": "a calculated one from the Materials Project", "slab": {"atoms": 30, "thickness_A": 14.2, "surface_cell": {"a": 5.81, "b": 5.81, "gamma": 60.0}}}, "ground_state": {"method": "r²SCAN", "program": "dft", "energy_above_hull_meV_per_atom": 36, "magnetic_order": "none"}, "notes_on_the_results": {"notes": ["Another cut of this face gives 2.19 J/m²."]}, "run_times": {"this_property": ["The learned potential PET-OMat, first guess at the structure, which DFT may not use (5 atoms): 10 s on 4 vCPUs (AMD EPYC).", "The learned potential PET-OMat, screening and relaxations of candidate slabs, 3 runs (at most 112 atoms): from 40 s (1 face) to 2.2 min (7 faces) on 16 vCPUs (AMD EPYC), summing to 4.0 min.", "r²SCAN relaxation in a fixed cell, 2 runs (cell with vacuum): 33 s (20 atoms, 81 k-points, 6 steps) and 2.9 min (40 atoms, 45 k-points, 5 steps) on 4 vCPUs.", "r²SCAN relaxation in a fixed cell, 2 runs (cell with vacuum, 7 steps): 79 s (50 atoms, 35 k-points) and 83 s (60 atoms, 28 k-points) on 16 vCPUs.", "r²SCAN single point, 4 runs: from 20 s (20 atoms, 196 k-points, cell with vacuum) to 1.7 min (60 atoms, 60 k-points, cell with vacuum) on 16 vCPUs (AMD EPYC), summing to 3.9 min.", "r²SCAN single point, 3 runs: from 10 s (5 atoms, 3,136 k-points) to 1.7 min (10 atoms, 1,610 k-points) on 4 vCPUs, summing to 2.4 min.", "r²SCAN single point (50 atoms, 70 k-points, cell with vacuum): 4 s on one H100 GPU.", "r²SCAN relaxation in a fixed cell, 2 runs (cell with vacuum): 27 s (30 atoms, 49 k-points, 5 steps) and 44 s (25 atoms, 63 k-points, 6 steps) on 16 vCPUs (AMD EPYC).", "r²SCAN single point, 2 runs (cell with vacuum): 28 s (30 atoms, 100 k-points) and 50 s (25 atoms, 140 k-points) on 16 vCPUs (AMD EPYC).", "r²SCAN single point, 2 runs (5 atoms): 28 s (2,800 k-points) and 34 s (3,220 k-points) on 4 vCPUs (AMD EPYC).", "Together these used 4.0 vCPU-hours and 4 s of an H100.", "These runs were for 6 cuts of its faces together."]}}